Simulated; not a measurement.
{"material": "amorphous Si₅₀La₂₁B₁₉Ge₁₀ oxide", "nominal_atomic_percent": {"B": 6.79, "Ge": 3.57, "La": 7.5, "O": 64.29, "Si": 17.86}, "how_its_cells_were_made": "The learned potential PET-MAD-S 1.6 cooled 6 melts of about 98 atoms (starting temperature 4100 to 4500 K) at 110 to 120 K/ps, with its pressure corrected to DFT's, to 45% of their starting temperature, and then to 300 K in a few ps. VASP, in r²SCAN+rVV10 without spin, then relaxed each glass's atoms and volume at 0 K. Springs kept the hot anions from pairing. So fast a quench leaves more disorder than a real glass has, and the composition may really crystallise or unmix.", "cell": "Number 3 of 6. One cell's values scatter about the glass's.", "atoms_in_the_cell": {"B": 7, "Ge": 4, "La": 7, "O": 63, "Si": 17}, "structure": {"method": "A learned potential's quench, last relaxed in r²SCAN+rVV10 by our DFT code.", "cubic_cell_side_angstrom": 10.879, "positions_angstrom": {"B": [[2.61, 2.89, 3.06], [4.81, 5.59, 3.79], [3.85, 9.55, 7.95], [9.1, 2.8, 3.92], [1.22, 5.1, 3.19], [0.26, 7.19, 4.13], [5.99, 4.6, 5.73]], "Ge": [[4.3, 3.41, 10.18], [9.98, 4.13, 1.58], [6.26, 0.07, 0.8], [0.24, 1.23, 2.43]], "La": [[6.31, 3.59, 2.23], [10.07, 2.42, 9.69], [9.78, 10.1, 5.05], [1.8, 6.98, 6.68], [8.96, 6.54, 6.7], [7.22, 0.22, 8.39], [5.28, 7.33, 0.9]], "O": [[2.74, 0.06, 10.71], [9.92, 3.58, 4.79], [3.27, 2.31, 9.31], [2.16, 4.14, 3.42], [5.25, 4.16, 8.87], [1.17, 6.14, 4.09], [7.15, 4.6, 6.44], [3.66, 8.4, 10.68], [8.87, 9.62, 2.63], [9.22, 3.4, 7.31], [7.83, 4.92, 8.7], [8.01, 0.68, 0.89], [1.12, 8.98, 10.18], [10.61, 7.69, 8.14], [7.74, 0.12, 5.81], [10.36, 7.07, 10.76], [5.0, 6.55, 7.6], [2.95, 8.64, 7.6], [3.16, 4.74, 10.54], [5.95, 4.98, 4.41], [7.84, 6.94, 10.12], [7.74, 2.45, 4.38], [6.8, 2.21, 6.9], [5.49, 1.22, 4.85], [5.06, 8.37, 5.62], [0.19, 5.06, 6.58], [3.95, 2.59, 3.32], [9.67, 0.63, 8.04], [7.27, 7.95, 7.17], [10.85, 7.72, 5.35], [6.46, 9.27, 0.96], [2.63, 8.63, 4.35], [5.72, 0.9, 2.3], [6.54, 5.05, 0.36], [9.11, 4.58, 0.11], [4.77, 5.42, 2.48], [5.22, 9.24, 8.02], [1.19, 0.92, 8.79], [9.0, 9.27, 10.87], [7.74, 2.47, 9.12], [10.54, 7.68, 3.01], [3.95, 6.35, 4.56], [8.39, 7.22, 1.69], [5.8, 0.49, 10.09], [0.48, 2.25, 6.66], [9.79, 1.52, 3.58], [8.35, 7.75, 4.46], [0.62, 10.47, 6.4], [5.02, 2.75, 0.65], [1.65, 6.55, 9.36], [2.2, 9.3, 1.78], [2.89, 4.96, 7.94], [10.59, 0.12, 1.13], [3.51, 10.85, 3.56], [4.87, 8.25, 2.94], [10.66, 2.59, 1.16], [0.84, 10.63, 3.53], [0.37, 5.17, 2.11], [3.59, 0.0, 8.16], [0.76, 4.02, 9.44], [4.79, 4.29, 6.3], [8.76, 3.71, 2.74], [1.86, 1.91, 2.51]], "Si": [[4.18, 7.98, 4.31], [5.67, 7.97, 7.07], [0.46, 7.64, 9.58], [8.92, 7.99, 3.01], [10.5, 3.58, 6.31], [8.91, 7.67, 0.2], [2.26, 9.86, 3.29], [0.3, 0.77, 7.41], [2.02, 4.97, 9.39], [4.63, 1.08, 3.49], [9.09, 10.38, 1.19], [2.46, 9.36, 0.17], [7.77, 5.28, 10.26], [4.5, 5.01, 7.72], [6.98, 1.48, 5.43], [7.64, 3.47, 7.78], [2.75, 0.81, 9.27]]}}, "density": {"method": "The volume that VASP's r²SCAN+rVV10 gave after the learned potential's quench.", "known_error": "It was 4% from the measured density (root mean square) in 45 oxide glasses and dense films.", "g_per_cm3": 3.64}, "thermal_conductivity": {"method": "Calculated by the harmonic theory of Allen and Feldman, in r²SCAN+rVV10 without spin, by our plane-wave PAW DFT code. That relaxed the cell's atoms again at its volume, to 0.003 eV/Å, and found its force constants by perturbation theory, at 500 eV and Γ. They were interpolated to 4×4×4 wavevectors, with the long-ranged forces of the Born charges. A mode's diffusivity sums its couplings to the others by the heat flux, and we gave that sum's delta function a Gaussian's standard deviation of 1.4 meV, which is four spacings of the lower half of the modes. The modes have Bose–Einstein statistics, and the structure is frozen at every temperature. Anharmonicity, the long free paths of sound waves, any electrons' heat and a film's interfaces are left out.", "known_error": "It usually reads low, and it failed its check on films. For about 55 bulk oxide glasses at room temperature, it gave a median 0.8 of the measured value, and 0.65 to 1.1 for eight in ten. About a quarter of those were measured as diffusivities, which we multiplied by our own heat capacities. For 19 oxide and nitride films the median was 0.8 too, but that range was 0.5 to 1.6, and it predicted the changes between one laboratory's films no better than assuming none. In–Zn and In–Ga–Zn oxides read 0.45 to 0.75, and no oxide of Hf or Zr could be checked. Other temperatures are nearly unchecked, and the cold values can be much lower still, as Si₃N₄'s was at 100 K.", "at_300_k_w_per_m_k": 0.652, "along_x_y_and_z_at_300_k_w_per_m_k": [0.667, 0.67, 0.62], "by_temperature_w_per_m_k": {"100 K": 0.356, "150 K": 0.474, "200 K": 0.554, "250 K": 0.61, "300 K": 0.652, "400 K": 0.711, "500 K": 0.748, "600 K": 0.772}}, "dielectric_response": {"method": "Perturbation theory in r²SCAN+rVV10 by our DFT code, on a shifted 2×2×2 mesh, with the ions' part from the harmonic modes at Γ. One soft mode can dominate that part in a cell.", "known_error": "These weren't themselves checked against measurements. In 356 oxide cells both constants were a median 2% above those of a method in VASP, whose static constant erred by about 25% against measured oxides. That one was 1.6 to 1.8 times too high for five of nine films with much La or Zr, and only 0.4 to 0.6 of the four highest measured constants, those of Nb₂O₅, SrTa₂O₆, LaLuO₃ and a bismuth borate.", "electronic_dielectric_constant": 2.82, "static_dielectric_constant": 7.99, "mean_born_charges_e": {"B": 2.39, "Ge": 3.37, "La": 3.95, "O": -1.82, "Si": 3.33}}, "run_times": ["r²SCAN+rVV10 relaxation, perturbation theory with a field and Allen–Feldman sums in our DFT code (98 atoms): 419 s on 16 vCPUs (AMD EPYC)."]}